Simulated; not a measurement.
{"material": "Al(001) on MoO₂(100) (tugarinovite structure)", "family": "metal films on ceramics with which they would react", "design": {"metal": "Al(001)", "substrate": "MoO2(100)"}, "interface": "Al(001) on MoO₂(100) (tugarinovite structure)", "metal_structure": "fcc", "model": "A clean film on a clean face, at 0 K. It is strained to a common cell with at least six of its atoms to a layer, and never to a smaller one or a multiple of that, even where the two lattices match, so it usually meets the face at many different sites. The work of adhesion is the work to part them, or twice the metal's surface energy if that is less. The contact angle follows from it by the Young–Dupré equation.", "method": "r²SCAN+rVV10 with PAW at 450 eV, in the DFT code. The learned potential PET-MAD searched for the face's reconstruction and the film's placing, and DFT relaxed the lowest that it found, with the ceramic's lower half held and the film's outer layers rigid. There is no dipole correction. Each material's crystal and surface energy, and an insulator's band edges, were calculated once beforehand, and aren't among this design's timed runs.", "check_against_measurements": {"summary": "This method failed its check. On 45 pairs that would react, changes in the work of adhesion were 1.3 J/m² from those of liquid drops, mostly read at second hand, where 0.45 was allowed and predicting none gives 0.94. Under half of the large changes had the right sign. The drops' works were divided by 0.78, for temperature. A real drop lies on the products of its reaction, while this film lies on the unreacted crystal. The angle was not scored, and the height and any barrier are unchecked.", "properties": {}}, "known_limit": "There is no Hubbard U, and no spin unless the metal is a magnet, so the oxide's metal ions at the cut face may be poorly described.", "work_of_adhesion_J_per_m2": 2.05, "work_to_part_J_per_m2": 2.05, "work_to_part_before_sides_relax_J_per_m2": 3.09, "work_to_part_by_PET_MAD_J_per_m2": 1.66, "given_back_as_sides_relax_J_per_m2": {"film": 0.08, "ceramic": 0.96}, "contact_angle_degrees": 44, "metal_surface_energy_J_per_m2": 1.2, "ceramic_surface_energy_mean_of_both_faces_J_per_m2": 1.7, "first_layer_above_highest_ceramic_atom_angstrom": 1.37, "first_layer_to_nearest_ceramic_atom": {"Al–O": {"least_angstrom": 1.78, "mean_angstrom": 2.06, "film_atoms": 10, "film_atoms_near_the_least": 8, "near_means_within_angstrom": 0.35}, "Al–Mo": {"least_angstrom": 2.74, "mean_angstrom": 2.88, "film_atoms": 10, "film_atoms_near_the_least": 10, "near_means_within_angstrom": 0.35}}, "in_the_top_angstrom_of_a_cell_of_the_bare_face": "2 O and 2 Mo", "area_angstrom2": 82.1, "film_principal_strains": [0.0345, -0.003], "angle_as_laid_between_film_shortest_in_plane_bond_and_face_shortest_repeat_degrees": 0.0, "k_mesh": [5, 2, 1], "crystals": ["MoO₂ is indexed in P21/c, with a = 5.522 Å, b = 4.864 Å, c = 5.625 Å, β = 120.2°, as DFT relaxed it. It started from the Materials Project's entry mp-559140, which PET-MAD relaxed first."], "structure_relaxed_by_PET_MAD": {"cell_angstrom": [[0.0, 5.625, 0.0], [-14.591, 0.0, 0.0], [0.0, 0.0, 27.119]], "elements": ["O", "O", "O", "O", "O", "O", "Mo", "Mo", "Mo", "Mo", "Mo", "Mo", "O", "O", "O", "O", "O", "O", "O", "O", "O", "O", "O", "O", "Mo", "Mo", "Mo", "Mo", "Mo", "Mo", "O", "O", "O", "O", "O", "O", "O", "O", "O", "O", "O", "O", "Mo", "Mo", "Mo", "Mo", "Mo", "Mo", "O", "O", "O", "O", "O", "O", "O", "O", "O", "O", "O", "O", "Mo", "Mo", "Mo", "Mo", "Mo", "Mo", "O", "O", "O", "O", "O", "O", "Al", "Al", "Al", "Al", "Al", "Al", "Al", "Al", "Al", "Al", "Al", "Al", "Al", "Al", "Al", "Al", "Al", "Al", "Al", "Al", "Al", "Al", "Al", "Al", "Al", "Al", "Al", "Al", "Al", "Al", "Al", "Al", "Al", "Al", "Al", "Al", "Al", "Al", "Al", "Al"], "positions_angstrom": [[-8.379, 2.103, 5.5], [-3.515, 2.103, 5.5], [-13.243, 2.103, 5.5], [-8.644, 4.915, 5.5], [-3.781, 4.915, 5.5], [-13.508, 4.915, 5.5], [-7.446, 3.724, 6.249], [-2.582, 3.724, 6.249], [-12.31, 3.724, 6.249], [-9.577, 0.911, 6.249], [-4.713, 0.911, 6.249], [-14.44, 0.911, 6.249], [-5.938, 2.448, 6.699], [-1.074, 2.448, 6.699], [-10.801, 2.448, 6.699], [-6.222, 5.261, 6.699], [-1.358, 5.261, 6.699], [-11.085, 5.261, 6.699], [-8.358, 3.286, 7.858], [-3.494, 3.286, 7.858], [-13.221, 3.286, 7.858], [-8.666, 0.473, 7.859], [-3.802, 0.473, 7.859], [-13.53, 0.473, 7.859], [-7.222, 4.856, 8.401], [-2.358, 4.856, 8.401], [-12.085, 4.856, 8.401], [-4.938, 2.043, 8.402], [-0.074, 2.043, 8.402], [-9.802, 2.043, 8.402], [-5.816, 3.716, 9.159], [-0.953, 3.716, 9.159], [-10.68, 3.716, 9.159], [-6.343, 0.904, 9.159], [-1.479, 0.904, 9.159], [-11.207, 0.904, 9.159], [-8.244, 4.882, 10.209], [-3.381, 4.884, 10.204], [-13.112, 4.878, 10.21], [-8.78, 2.071, 10.202], [-3.917, 2.07, 10.206], [-13.64, 2.066, 10.208], [-7.331, 0.933, 10.996], [-2.472, 0.942, 10.981], [-12.181, 0.928, 10.979], [-9.688, 3.755, 10.982], [-4.828, 3.747, 10.995], [-14.569, 3.741, 10.978], [-5.938, 5.312, 11.561], [-1.1, 5.298, 11.585], [-10.788, 5.316, 11.544], [-6.224, 2.5, 11.562], [-1.373, 2.502, 11.543], [-11.065, 2.488, 11.584], [-8.388, 0.518, 12.674], [-3.483, 0.522, 12.661], [-13.154, 0.462, 12.677], [-8.68, 3.334, 12.663], [-3.771, 3.332, 12.678], [-13.598, 3.276, 12.68], [-7.305, 2.081, 13.198], [-2.415, 2.056, 13.212], [-12.186, 2.125, 13.176], [-4.854, 4.895, 13.198], [0.026, 4.938, 13.172], [-9.744, 4.872, 13.211], [-5.906, 0.844, 14.004], [-0.854, 1.009, 13.978], [-10.616, 0.956, 14.258], [-6.253, 3.656, 14.006], [-1.537, 3.765, 14.258], [-11.309, 3.826, 13.979], [-23.697, 6.806, 15.395], [-20.746, 6.667, 15.759], [-17.83, 6.796, 15.719], [-14.665, 6.706, 15.6], [-26.483, 6.688, 15.668], [-23.505, 9.611, 15.719], [-20.591, 9.479, 15.762], [-17.645, 9.618, 15.388], [-14.855, 9.497, 15.669], [-26.665, 9.516, 15.605], [-25.038, 8.136, 17.55], [-22.145, 8.132, 17.64], [-19.183, 8.146, 17.64], [-16.29, 8.126, 17.603], [-13.372, 8.138, 17.668], [-25.04, 5.318, 17.606], [-22.147, 5.334, 17.641], [-19.186, 5.318, 17.64], [-16.296, 5.321, 17.547], [-13.368, 5.325, 17.664], [-23.581, 6.728, 19.624], [-20.663, 6.728, 19.624], [-17.745, 6.728, 19.624], [-14.826, 6.728, 19.624], [-26.499, 6.728, 19.624], [-23.581, 9.541, 19.624], [-20.663, 9.541, 19.624], [-17.745, 9.541, 19.624], [-14.826, 9.541, 19.624], [-26.499, 9.541, 19.624], [-25.04, 8.134, 21.619], [-22.122, 8.134, 21.619], [-19.204, 8.134, 21.619], [-16.285, 8.134, 21.619], [-13.367, 8.134, 21.619], [-25.04, 5.322, 21.619], [-22.122, 5.322, 21.619], [-19.204, 5.322, 21.619], [-16.285, 5.322, 21.619], [-13.367, 5.322, 21.619]]}, "structure_relaxed_by_DFT": {"cell_angstrom": [[0.0, 5.625, 0.0], [-14.591, 0.0, 0.0], [0.0, 0.0, 27.119]], "elements": ["O", "O", "O", "O", "O", "O", "Mo", "Mo", "Mo", "Mo", "Mo", "Mo", "O", "O", "O", "O", "O", "O", "O", "O", "O", "O", "O", "O", "Mo", "Mo", "Mo", "Mo", "Mo", "Mo", "O", "O", "O", "O", "O", "O", "O", "O", "O", "O", "O", "O", "Mo", "Mo", "Mo", "Mo", "Mo", "Mo", "O", "O", "O", "O", "O", "O", "O", "O", "O", "O", "O", "O", "Mo", "Mo", "Mo", "Mo", "Mo", "Mo", "O", "O", "O", "O", "O", "O", "Al", "Al", "Al", "Al", "Al", "Al", "Al", "Al", "Al", "Al", "Al", "Al", "Al", "Al", "Al", "Al", "Al", "Al", "Al", "Al", "Al", "Al", "Al", "Al", "Al", "Al", "Al", "Al", "Al", "Al", "Al", "Al", "Al", "Al", "Al", "Al", "Al", "Al", "Al", "Al"], "positions_angstrom": [[-8.379, 2.103, 5.5], [-3.515, 2.103, 5.5], [-13.243, 2.103, 5.5], [-8.644, 4.915, 5.5], [-3.781, 4.915, 5.5], [-13.508, 4.915, 5.5], [-7.446, 3.724, 6.249], [-2.582, 3.724, 6.249], [-12.31, 3.724, 6.249], [-9.577, 0.911, 6.249], [-4.713, 0.911, 6.249], [-14.44, 0.911, 6.249], [-5.938, 2.448, 6.699], [-1.074, 2.448, 6.699], [-10.801, 2.448, 6.699], [-6.222, 5.261, 6.699], [-1.358, 5.261, 6.699], [-11.085, 5.261, 6.699], [-8.358, 3.286, 7.858], [-3.494, 3.286, 7.858], [-13.221, 3.286, 7.858], [-8.666, 0.473, 7.859], [-3.802, 0.473, 7.859], [-13.53, 0.473, 7.859], [-7.222, 4.856, 8.401], [-2.358, 4.856, 8.401], [-12.085, 4.856, 8.401], [-4.938, 2.043, 8.402], [-0.074, 2.043, 8.402], [-9.802, 2.043, 8.402], [-5.816, 3.716, 9.159], [-0.953, 3.716, 9.159], [-10.68, 3.716, 9.159], [-6.343, 0.904, 9.159], [-1.479, 0.904, 9.159], [-11.207, 0.904, 9.159], [-8.245, 4.895, 10.207], [-3.379, 4.89, 10.203], [-13.107, 4.888, 10.206], [-8.78, 2.078, 10.203], [-3.915, 2.082, 10.207], [-13.643, 2.075, 10.206], [-7.335, 0.95, 10.988], [-2.466, 0.952, 10.977], [-12.182, 0.946, 10.968], [-9.693, 3.765, 10.977], [-4.825, 3.763, 10.988], [-14.568, 3.758, 10.968], [-5.932, 5.326, 11.545], [-1.078, 5.328, 11.549], [-10.799, 5.331, 11.548], [-6.227, 2.514, 11.546], [-1.361, 2.519, 11.549], [-11.081, 2.516, 11.551], [-8.392, 0.505, 12.616], [-3.5, 0.514, 12.609], [-13.194, 0.492, 12.611], [-8.659, 3.326, 12.611], [-3.767, 3.318, 12.62], [-13.557, 3.305, 12.612], [-7.302, 2.066, 13.171], [-2.423, 2.05, 13.175], [-12.186, 2.116, 13.142], [-4.858, 4.879, 13.171], [0.026, 4.929, 13.142], [-9.736, 4.863, 13.175], [-5.921, 0.829, 13.976], [-0.908, 0.948, 13.957], [-10.654, 0.915, 14.219], [-6.239, 3.641, 13.976], [-1.503, 3.727, 14.219], [-11.251, 3.76, 13.957], [-23.701, 6.728, 15.35], [-20.781, 6.619, 15.724], [-17.857, 6.725, 15.681], [-14.671, 6.631, 15.553], [-26.51, 6.629, 15.633], [-23.478, 9.538, 15.679], [-20.55, 9.431, 15.722], [-17.637, 9.542, 15.35], [-14.826, 9.441, 15.632], [-26.665, 9.444, 15.555], [-25.04, 8.084, 17.509], [-22.148, 8.086, 17.591], [-19.184, 8.107, 17.598], [-16.294, 8.086, 17.551], [-13.377, 8.094, 17.6], [-25.04, 5.274, 17.551], [-22.149, 5.293, 17.597], [-19.186, 5.274, 17.593], [-16.293, 5.271, 17.509], [-13.366, 5.281, 17.6], [-23.585, 6.666, 19.547], [-20.666, 6.666, 19.547], [-17.748, 6.666, 19.547], [-14.83, 6.666, 19.547], [-26.503, 6.666, 19.547], [-23.585, 9.479, 19.547], [-20.666, 9.479, 19.547], [-17.748, 9.479, 19.547], [-14.83, 9.479, 19.547], [-26.503, 9.479, 19.547], [-25.044, 8.072, 21.542], [-22.126, 8.072, 21.542], [-19.207, 8.072, 21.542], [-16.289, 8.072, 21.542], [-13.371, 8.072, 21.542], [-25.044, 5.26, 21.542], [-22.126, 5.26, 21.542], [-19.207, 5.26, 21.542], [-16.289, 5.26, 21.542], [-13.371, 5.26, 21.542]]}, "notes_on_the_results": {"warnings": ["The ceramic's top, from which the height is taken, is at its highest O, and 0.34 Å above the bare face's. Of the atoms in its outer 1 Å, 2 of 6 O have risen by 0.34 Å. The rest have kept their heights within 0.1 Å.", "By PET-MAD's energies of known phases, these two would react, by 1.23 eV an atom. This is their contact before any new phase has grown."]}, "run_times": ["search of a film's placings with PET-MAD (112 atoms): 94 s on 16 vCPUs (Intel Xeon).", "r²SCAN+rVV10 relaxation of a slab, 5 runs (40 to 112 atoms): 37 to 437 s each on 16 vCPUs (AMD EPYC, Intel Xeon)."]}